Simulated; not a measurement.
{"formula": "CaYNi4Sn2", "space_group": "P-6m2", "property": "relaxed structure and formation energy", "method": {"name": "r²SCAN", "program": "dft", "known_error": "On alloys and other crystals with few anions or none in our tests, it missed measured formation enthalpies by 0.05 eV per atom and volumes by 1.5% on average. Its competing phases and elements may have used any of our builds. Put on one zero, their energies agreed within 0.13 meV per atom in nine of ten, but about one magnetic run in fifty ended in another state."}, "notes": ["A learned potential took the relaxation's first steps, and DFT finished it. No distortion of lower symmetry was looked for, except any that an order of spins or orbitals brings, so the crystal may be unstable against one.", "The values with spin–orbit coupling rest on a further run, with no atom moved. All the others leave it out.", "The hull is built from a list of measured and predicted phases of these elements, in the same method. Most of those were relaxed by a learned potential and then loosely by DFT, which in a few left the potential's cell as it was.", "In our tests the cohesive energies of 22 transition metals missed by 0.4 eV per atom on average, and a compound carries its elements' errors in proportion.", "The states at the Fermi level are averaged over about 0.1 eV.", "A label such as Ni1 counts that element's sites, in the structure's order.", "Our list of phases has no other structure of this formula, so none was compared.", "r²SCAN puts grey tin, the reference for Sn, about 0.1 eV per atom too far below white tin, the metal (against the real difference in Mehl et al., arXiv:2010.07168). So a metal's formation energy can be about 0.1 eV too high for each Sn atom, as our fit to measured intermetallics also finds, with a wide scatter. That changes its energy above the hull only where elemental Sn is a competing phase."], "structure": {"cell": {"a": 4.314, "c": 9.216}, "sites": [["Ca", "1a", 0, 0, 0], ["Y", "1d", "1/3", "2/3", 0.5], ["Ni", "2g", 0, 0, 0.3181], ["Ni", "2h", "1/3", "2/3", 0.2071], ["Sn", "2i", "2/3", "1/3", 0.2515]], "relaxed_in": "r²SCAN", "before_relaxation": {"source": "a calculated one from the Open Quantum Materials Database", "space_group": "P-6m2", "cell": {"a": 4.348, "c": 9.032}, "sites": [["Ca", "1a", 0, 0, 0], ["Y", "1d", "1/3", "2/3", 0.5], ["Ni", "2g", 0, 0, 0.3265], ["Ni", "2h", "1/3", "2/3", 0.1959], ["Sn", "2i", "2/3", "1/3", 0.2514]]}}, "values": {"formation_energy_eV_per_atom": -0.402, "energy_above_hull_meV_per_atom": 68, "cohesive_energy_eV_per_atom": 4.32, "band_gap_eV": 0.0, "states_at_fermi_level_per_eV_per_atom": 0.62, "unenhanced_sommerfeld_coefficient_mJ_per_K2_per_mol_of_atoms": 1.46, "density_g_per_cm3": 6.72, "volume_Å3_per_atom": 18.57, "magnetic_order": "none", "formation_energy_with_spin_orbit_eV_per_atom": -0.402, "band_gap_with_spin_orbit_eV": 0.0, "states_at_fermi_level_with_spin_orbit_per_eV_per_atom": 0.62, "dimensions_of_bonding": 3, "is_polar": false, "nearest_neighbours_Å": {"Ni–Sn": 2.52, "Y–Ni": 2.7, "Ca–Ni": 2.93}, "neighbours": {"Ca": "8 Ni (2 at 2.93 and 6 at 3.14 Å) and 6 Sn at 3.40 Å", "Y": "8 Ni (2 at 2.70 and 6 at 3.00 Å) and 6 Sn at 3.38 Å", "Ni1": "3 Sn at 2.57 Å, 3 Ni at 2.69 Å, 1 Ca at 2.93 Å and 3 Y at 3.00 Å", "Ni2": "3 Sn at 2.52 Å, 3 Ni at 2.69 Å, 1 Y at 2.70 Å and 3 Ca at 3.14 Å", "Sn": "6 Ni (3 at 2.52 and 3 at 2.57 Å), 3 Y at 3.38 Å and 3 Ca at 3.40 Å [distorted icosahedron]"}, "lowest_mixture_of_other_formulas": [{"formula": "YNi5Sn", "space_group": "P6_3/mmc", "share_of_atoms": 0.656, "formation_energy_eV_per_atom": -0.329, "structure_is_by_analogy": true}, {"formula": "CaSn", "space_group": "Cmcm", "share_of_atoms": 0.25, "formation_energy_eV_per_atom": -0.75, "structure_is_from": "the Materials Project"}, {"formula": "YNiSn", "space_group": "Pnma", "share_of_atoms": 0.094, "formation_energy_eV_per_atom": -0.708, "structure_is_from": "the Materials Project"}], "energy_above_that_mixture_meV_per_atom": 68}, "notes_on_the_results": {"notes": ["The formation energy is relative to fcc Ca, hcp Y (ferromagnetic in r²SCAN, unlike the real metal; the moments lower that metal by about 40 meV per Y atom), ferromagnetic fcc Ni and grey Sn.", "No lower state came from starting with parallel or opposed spins."]}, "run_times": {"relaxation_and_ground_state": ["The learned potential PET-OMat, first guess at the structure, which DFT may not use (8 atoms): 7 s on 4 vCPUs (Intel Xeon).", "r²SCAN single point, 16 runs: from 11 s (8 atoms, 81 k-points, spin-polarised) to 49 s (16 atoms, 128 k-points, spin-polarised, light settings) on 4 vCPUs (AMD EPYC), summing to 6.3 min.", "r²SCAN relaxation (8 atoms, 405 k-points, 6 steps): 23 s on 4 vCPUs (AMD EPYC).", "r²SCAN single point with band energies (8 atoms, 405 k-points, bands at 128 k-points): 31 s on 4 vCPUs (AMD EPYC).", "r²SCAN single point with density of states (8 atoms, 196 k-points, 1,568-point k-mesh for the density of states): 19 s on 4 vCPUs (AMD EPYC).", "r²SCAN+SOC single point with density of states (8 atoms, 196 k-points, 1,568-point k-mesh for the density of states): 32 s on 16 vCPUs (AMD EPYC).", "Together these used 39 vCPU-minutes."]}}